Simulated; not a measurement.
{"formula": "Li2In2SiS6", "space_group": "Cc", "property": "the band gap in the modified Becke–Johnson potential, a semilocal stand-in for a hybrid", "method": {"name": "the mBJ potential, starting from the crystal as relaxed in r²SCAN", "program": "VASP 6.6.1", "run_in": "mBJ", "in_general": "Tran and Blaha's potential (2009) is made for gaps. It is self-consistent on the ground state's structure and magnetic order, without spin–orbit coupling. In our tests against measured gaps, it erred by 0.2 eV without bias for 29 common s–p semiconductors, where r²SCAN was 0.55 too low. mBJ averaged 0.7 too low for wide-gap insulators, 0.4 for empty d shells and 1.3 for copper(I). Open d shells can be far off. VASP gives the potential and its levels, and our own scripts find the band edges.", "caveats": ["The authors of mBJ fitted its two parameters to the measured band gaps of 23 solids, and this crystal may have been among them."]}, "values": {"band_gap_in_mBJ_in_eV": 3.28, "excess_of_the_least_direct_gap_over_the_band_gap_in_mBJ_in_eV": 0}, "structure": {"cell": {"a": 12.17, "b": 7.077, "c": 12.15, "beta": 110.04}, "sites": [["Li", "4a", 0, 0.101, 0], ["Li", "4a", 0.2082, 0.2937, 0.6599], ["In", "4a", 0.0218, 0.4022, 0.3093], ["In", "4a", 0.344, 0.0694, 0.0046], ["Si", "4a", 0.2741, 0.2322, 0.2483], ["S", "4a", 0.0159, 0.2545, 0.4916], ["S", "4a", 0.2007, 0.2563, 0.0638], ["S", "4a", 0.2065, 0.0142, 0.7998], ["S", "4a", 0.2259, 0.4768, 0.3226], ["S", "4a", 0.3953, 0.2293, 0.6189], ["S", "4a", 0.4587, 0.2428, 0.3046]], "relaxed_in": "r²SCAN", "starting_structure": "a measured one from the Crystallography Open Database"}, "notes_on_the_results": {"notes": ["Band gap in mBJ, by VASP, on the structure that r²SCAN gave: 3.28 eV, direct, at Γ.", "The potential's strength c, which follows from the cell's mean of |∇ρ|/ρ, is 1.26. Becke and Johnson's own potential has c = 1.", "Band gap in r²SCAN itself, by our DFT code in the ground state: 2.65 eV, direct, at Γ."]}, "run_times": {"this_calculation": ["VASP, mBJ ground state and band-edge search (22 atoms, 24 k-points): 15 min on 16 vCPUs (AMD EPYC)."]}}